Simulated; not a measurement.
{"formula": "TiZnAl6", "space_group": "P4/mmm", "property": "relaxed structure and formation energy", "method": {"name": "r²SCAN", "program": "dft", "known_error": "On alloys and other crystals with few anions or none in our tests, it missed measured formation enthalpies by 0.05 eV per atom and volumes by 1.5% on average. Its competing phases and elements may have used any of our builds. Put on one zero, their energies agreed within 0.13 meV per atom in nine of ten, but about one magnetic run in fifty ended in another state."}, "notes": ["A learned potential took the relaxation's first steps, and DFT finished it. No distortion of lower symmetry was looked for, except any that an order of spins or orbitals brings, so the crystal may be unstable against one.", "The hull is built from a list of measured and predicted phases of these elements, in the same method. Most of those were relaxed by a learned potential and then loosely by DFT, which in a few left the potential's cell as it was.", "In our tests the cohesive energies of 22 transition metals missed by 0.4 eV per atom on average, and a compound carries its elements' errors in proportion.", "The states at the Fermi level are averaged over about 0.1 eV.", "A label such as Al1 counts that element's sites, in the structure's order.", "The formation energy is relative to ω-Ti (lower in r²SCAN than its usual form), hcp Zn and fcc Al.", "Our list of phases has no other structure of this formula, so none was compared."], "structure": {"cell": {"a": 5.692, "c": 3.901}, "sites": [["Ti", "1a", 0, 0, 0], ["Zn", "1c", 0.5, 0.5, 0], ["Al", "2f", 0, 0.5, 0], ["Al", "4k", 0.2492, 0.2492, 0.5]], "relaxed_in": "r²SCAN", "before_relaxation": {"source": "a calculated one from the Alexandria database", "space_group": "P4/mmm", "cell": {"a": 5.746, "c": 3.924}, "sites": [["Ti", "1a", 0, 0, 0], ["Zn", "1c", 0.5, 0.5, 0], ["Al", "2f", 0, 0.5, 0], ["Al", "4k", 0.2491, 0.2491, 0.5]]}}, "values": {"formation_energy_eV_per_atom": -0.161, "energy_above_hull_meV_per_atom": 59, "cohesive_energy_eV_per_atom": 3.62, "band_gap_eV": 0.0, "states_at_fermi_level_per_eV_per_atom": 0.4, "unenhanced_sommerfeld_coefficient_mJ_per_K2_per_mol_of_atoms": 0.95, "density_g_per_cm3": 3.61, "volume_Å3_per_atom": 15.8, "magnetic_order": "none", "dimensions_of_bonding": 3, "is_polar": false, "nearest_neighbours_Å": {"Al–Al": 2.8, "Ti–Al": 2.8, "Zn–Al": 2.81}, "neighbours": {"Ti": "12 Al (8 at 2.80 and 4 at 2.85 Å) [cuboctahedron]", "Zn": "12 Al (8 at 2.81 and 4 at 2.85 Å) [cuboctahedron]", "Al1": "8 Al at 2.80 Å, 2 Ti at 2.85 Å and 2 Zn at 2.85 Å [cuboctahedron]", "Al2": "2 Ti at 2.80 Å, 8 Al (4 at 2.80, 2 at 2.84 and 2 at 2.86 Å) and 2 Zn at 2.81 Å [cuboctahedron]"}, "shortest_distances_of_other_pairs_Å": {"Ti–Ti": 3.9, "Zn–Zn": 3.9}, "lowest_mixture_of_other_formulas": [{"formula": "TiAl3", "space_group": "I4/mmm", "share_of_atoms": 0.5, "formation_energy_eV_per_atom": -0.44}, {"formula": "Al", "share_of_atoms": 0.375}, {"formula": "Zn", "share_of_atoms": 0.125}], "energy_above_that_mixture_meV_per_atom": 59}, "notes_on_the_results": {"notes": ["No lower state came from starting with parallel or opposed spins. The first, coarse run had moments, which died in the relaxation."]}, "run_times": {"relaxation_and_ground_state": ["The learned potential PET-MAD, first guess at the structure, which DFT may not use (8 atoms): 10 s on 4 vCPUs (AMD EPYC).", "r²SCAN single point, 11 runs: from 4 s (8 atoms, 250 k-points, light settings) to 17 s (16 atoms, 150 k-points, spin-polarised, light settings) on 4 vCPUs (AMD EPYC), summing to 86 s.", "r²SCAN single point (16 atoms, 160 k-points, spin-polarised, light settings): 9 s on 16 vCPUs (AMD EPYC).", "r²SCAN relaxation, 3 runs (8 atoms, 4 steps): from 9 s (300 k-points, spin-polarised) to 10 s (648 k-points) on 16 vCPUs (AMD EPYC), summing to 28 s.", "r²SCAN single point with band energies (8 atoms, 350 k-points, bands at 165 k-points): 8 s on 4 vCPUs (AMD EPYC).", "Together these used 17 vCPU-minutes."]}}